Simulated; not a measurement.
{"formula": "Ba6Pt2As", "space_group": "C2/m", "property": "electric field gradients and quadrupole couplings", "method": {"name": "r²SCAN+rVV10", "program": "dft", "known_error": "These runs use the DFT code's usual PAW data, as the ground state did."}, "notes": ["The gradients are for atoms at rest. Vzz is the tensor's principal value of largest size. A coupling is the size of eQVzz/h, for the isotope's tabulated quadrupole moment Q (Stone, IAEA, INDC(NDS)-0833, 2021). A site's number counts its element's sites in the structure's order.", "Spin–orbit coupling is left out, which can move the gradients at and beside Pt. In our tests it moved some heavy elements' by next to nothing, and Bi's in Bi₂Se₃ by over half.", "The gradients are those of the magnetic state, whose order, uneven filling of the orbitals or slight distortion can give a site a gradient or an asymmetry that the structure's symmetry forbids. Where it makes a site's atoms differ, the largest is given. An NQR line leaves out the hyperfine field of that order, which would split it."], "caution": "Some of these results are doubtful; see the notes after them.", "structure": {"cell": {"a": 20.16, "b": 4.617, "c": 9.291, "beta": 103.25}, "sites": [["Ba", "4i", 0.1634, 0, 0.1066], ["Ba", "4i", 0.1745, 0, 0.5699], ["Ba", "4i", 0.4913, 0, 0.7558], ["Pt", "4i", 0.3324, 0, 0.6611], ["As", "2a", 0, 0, 0]], "relaxed_in": "r²SCAN+rVV10", "starting_structure": "a calculated one from the Alexandria database"}, "values": {"sites": {"Ba1": {"Vzz_1e21_V_per_m2": -6.71, "asymmetry": 0.08, "isotope": "137Ba", "quadrupole_coupling_size_MHz": 38.3, "highest_NQR_line_MHz": 19.2}, "Ba2": {"Vzz_1e21_V_per_m2": -0.97, "asymmetry": 0.53, "isotope": "137Ba", "quadrupole_coupling_size_MHz": 5.52, "highest_NQR_line_MHz": 2.89}, "Ba3": {"Vzz_1e21_V_per_m2": 6.61, "asymmetry": 0.15, "isotope": "137Ba", "quadrupole_coupling_size_MHz": 37.7, "highest_NQR_line_MHz": 18.9}, "Pt": {"Vzz_1e21_V_per_m2": null}, "As": {"Vzz_1e21_V_per_m2": 3.01, "asymmetry": 0.24, "Vzz_axis": "at 56° to its shortest bond (to Ba)", "isotope": "75As", "quadrupole_coupling_size_MHz": 22.6, "highest_NQR_line_MHz": 11.4}}}, "ground_state": {"method": "r²SCAN+rVV10", "program": "dft", "energy_above_hull_meV_per_atom": 46, "magnetic_order": "ferromagnetic", "kind_of_order_is_decided_in_this_method": false}, "notes_on_the_results": {"notes": ["In 10²¹ V/m², Vzz comes out as +4.36 (asymmetry 0.75) at Pt. That isn't given as a value, since it's what is left of large parts that cancel, on which our codes have disagreed.", "At Ba1, Ba2 and Ba3, a coarser mesh of k-points may change the gradient by up to a quarter, or by 0.04 × 10²¹ V/m² where it is small.", "The remaining notes are on the crystal's structure and ground state.", "The magnetic order is undecided, since no order with opposed spins was tried. DFT often gives a metal weak moments that the real one lacks, so this one's may not be real."]}, "run_times": {"this_property": ["r²SCAN+rVV10 single point with electric field gradients (9 atoms, 972 k-points, spin-polarised): 7.5 min on 16 vCPUs (Intel Xeon).", "r²SCAN+rVV10 single point with electric field gradients on a coarser k-mesh as a check (9 atoms, 540 k-points, spin-polarised): 2.8 min on 16 vCPUs (Intel Xeon).", "Together these used 2.8 vCPU-hours."]}}